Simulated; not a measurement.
{"series": "Interstitial Na at the Lomer edge dislocation in diamond-cubic elements", "what_changes": "the host", "about": "These values are gathered from the members' own records, and the series may have further members that aren't given here. A pair of members is compared in the methods that have both. The methods disagree on it if two put it in opposite orders, each by more than any stated margin, and it's otherwise too close to tell if one is within that margin. Signs are counted likewise. A percentage is null where the mean size is within the margin. Agreement between methods doesn't show that they're right.", "quantities": [{"quantity": "the binding energy at the best place found, with the Fermi level at mid-gap unless a note says otherwise, in eV (positive for attraction)", "methods_and_checks": ["Plane-wave PAW DFT, on periodic arrays of dislocations 1 to 4 nm apart. r²SCAN relaxed the structures, and the other methods are single points. This kind of calculation missed its small check against measurements. In Si, r²SCAN binds neutral O 44% and neutral B 90% more strongly than measured, and neutral Au 53% more weakly, though measurements average over sites. A weaker check of sites, mostly against images of nitride alloys, passed with 9 of 10: in eight cases in GaN, AlN and diamond (four from one experiment) r²SCAN puts the solute on the observed side of the core, as its size alone would, and in GaN it picks the dislocation that gathers more Al, but not the one that gathers more Mg. Binding energies in other hosts, and the charge levels, are unchecked."], "members": [{"member": "diamond", "note": "Its charge is 0 at the core and +1 in the perfect crystal. Its record lists doubts.", "r²SCAN": 10.11, "HSE06": 9.96, "dielectric-dependent r²SCAN hybrid": 10.19}, {"member": "Si", "note": "Its charge is +1 at the core and +1 in the perfect crystal. Its record lists doubts.", "r²SCAN": 1.67, "HSE06": 1.63, "dielectric-dependent r²SCAN hybrid": 1.66}, {"member": "Ge", "note": "Its charge is +1 at the core and +1 in the perfect crystal. Its Fermi level is 12% of the way up the gap. In r²SCAN the clean cell would itself take up charge at that Fermi level, so the neutral line isn't the true reference there. Its record lists other doubts.", "r²SCAN": 1.31, "HSE06": 1.3, "dielectric-dependent r²SCAN hybrid": 1.31}], "agreement": {"margin": 0.03, "all methods": {"on_each_member's_sign": {"agree": 3, "disagree": 0}, "on_each_pair's_order": {"agree": 3, "disagree": 0}}, "HSE06 against r²SCAN": {"on_each_member's_sign": {"agree": 3, "disagree": 0}, "on_each_pair's_order": {"agree": 3, "disagree": 0}, "mean_difference": -0.0667, "mean_absolute_difference_as_percent_of_the_mean_size": 1.5, "mean_absolute_difference_in_changes_between_members_as_percent_of_their_mean_size": 1.6}, "dielectric-dependent r²SCAN hybrid against r²SCAN": {"on_each_member's_sign": {"agree": 3, "disagree": 0}, "on_each_pair's_order": {"agree": 3, "disagree": 0}, "mean_difference": 0.0233, "mean_absolute_difference_as_percent_of_the_mean_size": 0.7, "mean_absolute_difference_in_changes_between_members_as_percent_of_their_mean_size": 1.0}}}]}